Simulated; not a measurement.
{"formula": "W2RuIr9", "space_group": "P4/mmm", "property": "relaxed structure and formation energy", "method": {"name": "r²SCAN", "program": "dft", "known_error": "On alloys and other crystals with few anions or none in our tests, it missed measured formation enthalpies by 0.05 eV per atom and volumes by 1.5% on average. Its competing phases and elements may have used any of our builds. Put on one zero, their energies agreed within 0.13 meV per atom in nine of ten, but about one magnetic run in fifty ended in another state."}, "notes": ["A learned potential took the relaxation's first steps, and DFT finished it. No distortion of lower symmetry was looked for, except any that an order of spins or orbitals brings, so the crystal may be unstable against one.", "The values with spin–orbit coupling rest on a further run, with no atom moved and the spins started along c. All the others leave it out.", "The hull is built from a list of measured and predicted phases of these elements, in the same method. Most of those were relaxed by a learned potential and then loosely by DFT, which in a few left the potential's cell as it was.", "In our tests the cohesive energies of 22 transition metals missed by 0.4 eV per atom on average, and a compound carries its elements' errors in proportion.", "The states at the Fermi level are averaged over about 0.1 eV.", "A label such as Ir1 counts that element's sites, in the structure's order.", "The formation energy is relative to bcc W, hcp Ru and fcc Ir.", "Our list of phases has no other structure of this formula, so none was compared.", "r²SCAN can give a metal moments that are too large, or that the real one lacks, and can choose the wrong order."], "caution": "Some of these results are doubtful; see the notes after them.", "structure": {"cell": {"a": 3.861, "c": 11.554}, "sites": [["W", "2g", 0, 0, 0.3292], ["Ru", "1a", 0, 0, 0], ["Ir", "1c", 0.5, 0.5, 0], ["Ir", "2e", 0, 0.5, 0.5], ["Ir", "2h", 0.5, 0.5, 0.3338], ["Ir", "4i", 0, 0.5, 0.168]], "relaxed_in": "r²SCAN", "before_relaxation": {"source": "a calculated one from the Alexandria database", "space_group": "P4/mmm", "cell": {"a": 3.888, "c": 11.641}, "sites": [["W", "2g", 0, 0, 0.3292], ["Ru", "1a", 0, 0, 0], ["Ir", "1c", 0.5, 0.5, 0], ["Ir", "2e", 0, 0.5, 0.5], ["Ir", "2h", 0.5, 0.5, 0.3337], ["Ir", "4i", 0, 0.5, 0.1674]]}}, "values": {"formation_energy_eV_per_atom": -0.205, "energy_above_hull_meV_per_atom": 54, "cohesive_energy_eV_per_atom": 7.4, "band_gap_eV": 0.0, "states_at_fermi_level_per_eV_per_atom": 0.76, "unenhanced_sommerfeld_coefficient_mJ_per_K2_per_mol_of_atoms": 1.79, "density_g_per_cm3": 21.2, "volume_Å3_per_atom": 14.35, "magnetic_order": "antiferromagnetic", "kind_of_order_is_decided_in_this_method": false, "net_moment_μB_per_formula_unit": 0.0, "formation_energy_with_spin_orbit_eV_per_atom": -0.203, "band_gap_with_spin_orbit_eV": 0.0, "states_at_fermi_level_with_spin_orbit_per_eV_per_atom": 0.77, "dimensions_of_bonding": 3, "is_polar": false, "nearest_neighbours_Å": {"W–Ir": 2.68, "Ir–Ir": 2.72, "Ru–Ir": 2.73}, "neighbours": {"W": "12 Ir (4 at 2.68, 4 at 2.73 and 4 at 2.76 Å) [cuboctahedron]", "Ru": "12 Ir (4 at 2.73 and 8 at 2.74 Å) [cuboctahedron]", "Ir1": "4 Ru at 2.73 Å and 8 Ir at 2.74 Å [cuboctahedron]", "Ir2": "8 Ir (4 at 2.72 and 4 at 2.73 Å) and 4 W at 2.76 Å [cuboctahedron]", "Ir3": "8 Ir at 2.72 Å and 4 W at 2.73 Å [cuboctahedron]", "Ir4": "2 W at 2.68 Å, 8 Ir (2 at 2.72, 4 at 2.73 and 2 at 2.74 Å) and 2 Ru at 2.74 Å [cuboctahedron]"}, "shortest_distances_of_other_pairs_Å": {"W–Ru": 3.8, "W–W": 3.86, "Ru–Ru": 3.86}, "lowest_mixture_of_other_formulas": [{"formula": "WIr3", "space_group": "P6_3/mmc", "share_of_atoms": 0.667, "formation_energy_eV_per_atom": -0.367, "structure_is_from": "the Materials Project"}, {"formula": "RuIr5", "space_group": "Cmmm", "share_of_atoms": 0.25, "formation_energy_eV_per_atom": -0.038, "structure_is_from": "Alexandria"}, {"formula": "RuIr", "space_group": "Pmma", "share_of_atoms": 0.083, "formation_energy_eV_per_atom": -0.052, "structure_is_from": "our own calculations"}], "energy_above_that_mixture_meV_per_atom": 54}, "notes_on_the_results": {"notes": ["The magnetic order is undecided, since the lowest states are too close to rank with confidence.", "The moments vanish in a run with spin–orbit coupling, so the magnetic order that is given may exist only without it."]}, "run_times": {"relaxation_and_ground_state": ["The learned potential PET-MAD, first guess at the structure, which DFT may not use (12 atoms): 9 s on 4 vCPUs (Intel Xeon).", "r²SCAN single point, 7 runs (12 atoms): from 12 s (50 k-points, spin-polarised) to 39 s (256 k-points, spin-polarised, light settings) on 4 vCPUs (Intel Xeon), summing to 2.7 min.", "r²SCAN single point, 9 runs (spin-polarised): from 20 s (24 atoms, 100 k-points, light settings) to 55 s (24 atoms, 324 k-points) on 16 vCPUs (Intel Xeon), summing to 4.6 min.", "r²SCAN relaxation, 3 runs (spin-polarised): from 28 s (12 atoms, 256 k-points, 6 steps) to 75 s (24 atoms, 128 k-points, 4 steps) on 16 vCPUs (Intel Xeon), summing to 2.3 min.", "r²SCAN relaxation (24 atoms, 128 k-points, spin-polarised, 5 steps): 16 min on 16 vCPUs (Intel Xeon).", "r²SCAN single point, 2 runs (24 atoms, 324 k-points, spin-polarised): 5.8 to 8.6 min each on 16 vCPUs (Intel Xeon).", "r²SCAN single point with band energies (24 atoms, 324 k-points, bands at 77 k-points, spin-polarised): 2.1 min on 16 vCPUs (Intel Xeon).", "r²SCAN single point with density of states, 2 runs (24 atoms, 98 k-points, 784-point k-mesh for the density of states, spin-polarised): 24 to 29 s each on 16 vCPUs (AMD EPYC).", "r²SCAN+SOC single point with density of states, 2 runs (24 atoms, 98 k-points, 784-point k-mesh for the density of states): 2.4 to 2.8 min each on 16 vCPUs (AMD EPYC).", "r²SCAN+SOC single point with density of states (24 atoms, 98 k-points, 784-point k-mesh for the density of states): 45 min on 32 vCPUs (AMD EPYC).", "Together these used 36 vCPU-hours."]}}